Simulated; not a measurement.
{"property": "capture of carriers at a defect's level", "host": "monoclinic HfO₂", "formula": "HfO2", "space_group": "P2_1/c", "defect": "N on a site of O next to Zr on a site of Hf", "symbol": "N_O–Zr_Hf", "level": "(+2/+1)", "lies_on": "site 2 of O's 2 kinds (3 Hf at a mean 2.08 Å in the crystal)", "method": "Every value is calculated by DFT, and not measured, in our plane-wave PAW DFT code. Each is under its method's name: the screened hybrid HSE06; DD-r²SCAN, which is r²SCAN with a share of 1/ε∞ = 0.22 of unscreened exact exchange; the middle-range hybrid HISS; or plain r²SCAN, whose gap is too narrow. The cell has 144 sites, on r²SCAN's lattice, with one mean-value k-point and smooth cutoffs centred on 510 eV (HSE06 and HISS) and 540 eV (DD-r²SCAN and r²SCAN). Each charge's start came from a search of many sites, shapes and spins in r²SCAN and HSE06, on an earlier build. HSE06 relaxed those starts. To find two states that a downhill path joins, one charge's structure is then given the other charge and relaxed. Each method relaxed both states at those spins, and followed each along the line through the minima, with closed shells kept unpolarised. Lower electronic states were searched for at both minima's structures, and not at the other points. The points take a looser SCF tolerance than the default, which moved a test's energy by under 0.2 meV. Where the carrier leaves its orbital on the defect, the difference of the two curves is extended as a straight line. Levels have Kumagai and Oba's correction (Phys. Rev. B 89, 195205), and count from that method's own band edges. The ions beyond the cell are added, as a second vibration that a point charge displaces, to the relaxation energies, Huang–Rhys factors, light, barriers and cross-sections. Cross-sections follow Alkauskas, Yan and Van de Walle (Phys. Rev. B 90, 075202), on each method's anharmonic curves. All take HSE06's electron–phonon coupling with the bands within 26 meV of the edge, uncorrected for the cell's charge, and a point charge's Sommerfeld factor at HSE06's harmonic mean mass. That analysis is by our own code. There is no spin–orbit coupling, dispersion term, vibrational entropy or narrowing of the gap by vibrations.", "lab_check": {"result": "This kind missed most of the marks that were set before it was compared with measurements. Only its levels passed. The figures are HSE06's, mostly for Si, Ge and GaN, and no gate oxide or silicon nitride was checked.", "levels": "Passed in HSE06 and DD-r²SCAN, and missed in the other two. 55 of 57 were found, and missed by 0.13 eV on average (10% of the gap), and by up to 0.67. DD-r²SCAN's missed by 0.13, HISS's by 0.18 and r²SCAN's by 0.28. Differences within a host missed by 0.14 eV, which is 90% of their mean size, though those over 0.2 eV had the right sign in 93% of pairs. The only three in oxides (Ga₂O₃ and ZnO) were all about 0.4 eV too shallow (34 to 71% of their depth). HSE06's gaps of GaN and AlN are 8% too narrow, and the other hybrids' 5 to 16% too wide. Oxides' gaps may be further off.", "relaxation_energies": "Missed. 20 were too large by 0.17 eV on average (53% of the measured mean), as an offset and not a factor, and the other hybrids' were larger still. In GaN about 0.07 eV of that comes from how the measured ones are defined. Changes within a host were good to 28%, and those over 0.1 eV had the right sign in 96% of pairs. Ten phonon energies were 37% too low, largely as they leave out the ions beyond the cell.", "light": "Missed. All 16 energies were too low, by 0.45 eV on average (17%; DD-r²SCAN's missed by 12% and HISS's by 11%) and by up to 1.3 in ZnO, though changes over 0.2 eV within a host all had the right sign. Ten widths in GaN were within 11% on average, but their order was unreliable.", "cross_sections": "Missed badly. 30 of 44 got a value. The 16 that release under three times their relaxation energy were off by a median factor of 10, and by up to 10⁵. The other 14 were off by a median factor of about 6,000, and by up to 10¹⁰ or more, nearly all too low, as were all 7 at attractive centres.", "barriers": "Missed. The cross-sections' own had a value for only 11, which missed by 0.02 eV on average, or as much as their size. Of the 16 classical barriers on the curves, 8 were under 0.1 eV, and the rest were 0.12 to 2.3 eV. So a high barrier or a small cross-section here doesn't show that the real capture is slow."}, "known_error": "A random sample, of 69 levels of 25 defects, was repeated in HSE06 in a cell about twice as large, at one k-point. In gaps over 2 eV the levels moved by 0.3% of the gap on average, the relaxation energies by 1.5% of their mean and the barriers by 5% of theirs. In narrower gaps those were 1.3%, 7% and 27%, the last mostly in a few cases. Cross-sections typically moved under twofold, but at worst by over 10⁵ (in Ge). By the later, fuller set of those repeats, about one in nine distances between the minima, and one in seven Huang–Rhys factors, moved by 10% or more. Searching 26 crossings in all coordinates changed their barriers by about 20% of their mean, and lowered 5 by over 0.1 eV. In a small cell, VASP's HSE06 repeated 172 sums of the two relaxation energies to 0.3% of their mean in the wider gaps, and to 0.5% in the narrower. In one more it ended in another electronic state, and was 55% higher. A barrier that rests on an extended curve is rough. Searching 61 defects again, with three times the random moves, found a lower state at 7 of their 183 stable charges (4%).", "definitions": "Q is the mass-weighted distance along the straight line from the higher charge's minimum (x = 0) to the lower's (x = 1). A charge's relaxation energy is its energy at the other's structure above its own minimum. Its phonon energy is from the cell's curvature along Q about that minimum, and its Huang–Rhys factor counts the phonons in its relaxation. A barrier on the curves is the least classical energy at which the two states meet, with the carrier at its band's edge. Tunnelling or a crossing off the line can make a real activation energy far lower, and a repulsive centre's field adds to it. Marcus's is (released − λ)²/4λ, for the mean relaxation energy λ, where the two are within twofold. A capture is inverted if it releases more than the final charge's relaxation energy. Light's energies are vertical ones, between the level and that band's edge. They're given where they lie in the gap and both charges keep the carrier on the defect, and don't show that it glows. A width is at half height, for a Gaussian. It takes one vibration along the line for all those in the cell, and so is narrower than they would give wherever soft and stiff ones both take part. A cross-section is for direct capture by many phonons alone, into one final structure, and is the coefficient over √(3kT/m), with the density-of-states mass. It leaves out capture through excited or hydrogen-like states, other vibrations, Auger capture and light, so a real one can be far larger. The carrier is taken to be in its band, though many oxides trap holes by themselves. A host's atom between the sites, with an empty site beside it, has sometimes just swung aside by about 1 Å, with its bonds whole. A small v is a vacancy.", "notes_with_values_in_HSE06_unless_they_name_another_method": ["In this host HSE06 traps a hole with no defect, about 0.11 eV from its band's edge. So a defect binds one only by as much as its level is deeper than that.", "Some of these results are doubtful; see the notes after them."], "band_gap_eV": {"HSE06": 5.72, "DD-r²SCAN": 6.58, "HISS": 6.58, "r²SCAN": 4.59}, "level_above_valence_band_eV": {"HSE06": 2.05, "DD-r²SCAN": 2.55, "HISS": 2.7, "r²SCAN": 1.24}, "distance_between_the_minima_u½Å": {"HSE06": 4.61, "DD-r²SCAN": 4.51, "HISS": 4.3, "r²SCAN": 4.6}, "longest_move_of_an_atom_Å": {"HSE06": 0.44, "DD-r²SCAN": 0.42, "HISS": 0.38, "r²SCAN": 0.44}, "part_of_each_relaxation_energy_from_ions_beyond_the_cell_eV": 0.28, "states": [{"charge": 2, "net_spin_μB": 1, "structure_in_HSE06": "One N lies 0.90 Å from a 3-fold site of O, with 1 O at 1.37 Å, 1 Zr at 2.15 Å and 1 Hf at 2.24 Å. One Zr lies on a 7-fold site of Hf, with 6 O at 2.04 to 2.28 Å and 1 N at 2.15 Å. Those two atoms are 2.15 Å apart.", "relaxation_is_a_rough_one_from_an_extended_curve_in": "r²SCAN", "relaxation_energy_eV": {"HSE06": 1.68, "DD-r²SCAN": 1.71, "HISS": 1.71, "r²SCAN": 1.53}, "phonon_energy_meV": {"HSE06": 23, "DD-r²SCAN": 24, "HISS": 25, "r²SCAN": 22}, "Huang_Rhys_factor": {"HSE06": 64.0, "DD-r²SCAN": 63.0, "HISS": 61.0, "r²SCAN": 59.0}}, {"charge": 1, "net_spin_μB": 0, "structure_in_HSE06": "One N lies between the sites, with 1 O at 1.49 Å, 1 Zr at 2.12 Å and 2 Hf at 2.27 to 2.48 Å. One Zr lies on a 7-fold site of Hf, with 6 O at 2.07 to 2.19 Å and 1 N at 2.12 Å. A 3-fold site of O is empty, 1.24 Å from the N and 2.16 Å from the Zr. Those two atoms are 2.12 Å apart.", "relaxation_energy_eV": {"HSE06": 1.3, "DD-r²SCAN": 1.34, "HISS": 1.35, "r²SCAN": 1.26}, "phonon_energy_meV": {"HSE06": 24, "DD-r²SCAN": 25, "HISS": 24, "r²SCAN": 24}, "Huang_Rhys_factor": {"HSE06": 45.0, "DD-r²SCAN": 47.0, "HISS": 47.0, "r²SCAN": 44.0}}], "electron_capture": {"reaction": "N_O–Zr_Hf(+2) + e⁻ → N_O–Zr_Hf(+1)", "centre": "attractive", "energy_released_eV": {"HSE06": 3.67, "DD-r²SCAN": 4.03, "HISS": 3.88, "r²SCAN": 3.34}, "barrier_on_the_curves_eV": {"DD-r²SCAN": "over 2.5"}, "Marcus's_barrier_eV": {"HSE06": 0.8, "DD-r²SCAN": 1.03, "HISS": 0.9, "r²SCAN": 0.68}, "emitted_light_eV": {"HSE06": 2.37, "DD-r²SCAN": 2.69, "HISS": 2.53, "r²SCAN": 2.08}, "its_width_at_0_K_eV": {"HSE06": 0.45, "DD-r²SCAN": 0.46, "HISS": 0.48, "r²SCAN": 0.44}, "absorbed_light_that_frees_the_carrier_eV": {"HSE06": 5.36, "DD-r²SCAN": 5.75, "HISS": 5.59}, "doubts_on_the_cross_section": "An attractive centre often captures much faster through its hydrogen-like states.", "direct_multiphonon_cross_section_at_300_K_cm²": {"HSE06": "under 1e-24", "DD-r²SCAN": "under 1e-24", "HISS": "under 1e-24", "r²SCAN": "under 1e-24"}, "in_HSE06": {"coupling_eV_per_u½Å": 0.032, "coupling_taken_at": "N_O–Zr_Hf(+1)", "Sommerfeld_factor_at_300_K": 21.0}}, "hole_capture": {"reaction": "N_O–Zr_Hf(+1) + h⁺ → N_O–Zr_Hf(+2)", "centre": "repulsive", "energy_released_eV": {"HSE06": 2.05, "DD-r²SCAN": 2.55, "HISS": 2.7, "r²SCAN": 1.24}, "barrier_rests_on_an_extended_curve_in": "HSE06, DD-r²SCAN and r²SCAN", "barrier_on_the_curves_eV": {"HSE06": 0.02, "r²SCAN": 0.01}, "Marcus's_barrier_eV": {"HSE06": 0.05, "DD-r²SCAN": 0.17, "HISS": 0.22, "r²SCAN": 0.0}, "emitted_light_eV": {"HSE06": 0.36, "DD-r²SCAN": 0.83, "HISS": 0.98}, "its_width_at_0_K_eV": {"DD-r²SCAN": 0.57, "HISS": 0.59}, "absorbed_light_that_frees_the_carrier_eV": {"HSE06": 3.35, "DD-r²SCAN": 3.89, "HISS": 4.05, "r²SCAN": 2.5}, "doubts_on_the_cross_section": "With the coupling at N_O–Zr_Hf(+1) instead, HSE06 gives 1.8e-20 cm².", "direct_multiphonon_cross_section_at_300_K_cm²": {"HSE06": 6.5e-19, "DD-r²SCAN": 5.5e-20, "HISS": 2.1e-20, "r²SCAN": 6.7e-19}, "its_range_among_the_hybrids_in_decades": 1.5, "in_HSE06": {"coupling_eV_per_u½Å": 0.0035, "coupling_taken_at": "N_O–Zr_Hf(+2)", "Sommerfeld_factor_at_300_K": 0.0014, "coefficient_at_300_K_cm³_per_s": 4.3e-12, "cross_section_cm²": {"150 K": 7.8e-20, "450 K": 1.6e-18}, "its_activation_energy_near_300_K_eV": 0.07}}, "agreement_between_methods": {"the_level_lies": {"in the gap's lower half": "HSE06, DD-r²SCAN, HISS and r²SCAN"}, "the_lower_barrier_on_the_curves_is": {"the hole's": "HSE06, DD-r²SCAN, HISS and r²SCAN"}, "the_electron's_capture_is": {"inverted": "HSE06, DD-r²SCAN, HISS and r²SCAN"}, "the_hole's_capture_is": {"inverted": "HSE06, DD-r²SCAN and HISS", "not inverted": "r²SCAN"}, "range_of_λ_among_the_hybrids_as_percent_of_its_mean": 3}, "atoms_in_HSE06": {"orbital_that_takes_the_carrier": "By Löwdin's projections at x = 0.5 and one k-point, which can make like atoms differ, it has 64% on N1 (mostly p) and 9% on O1 (mostly p), and 1% on the half of the atoms that is furthest from the defect.", "bonds_and_near_distances_that_change_most_Å_from_+2_to_+1": ["Hf2–N1 3.085 → 2.480", "Hf2–O1 2.275 → 2.123", "O9–Hf2 2.102 → 2.239", "Hf3–O1 2.266 → 2.135", "N1–O1 1.371 → 1.491", "O1–Zr1 2.280 → 2.176"], "columns": "atom | place at x = 0, in Å from the defect's middle | move to x = 1, in Å | moments at x = 0 and 1, in μB | Bader charges likewise", "nearest_atoms": ["N1 | 0.66 -0.83 0.11 | -0.23 -0.20 0.31 | 0.67 0.00 | -0.50 -0.95", "Zr1 | -0.66 0.83 -0.11 | 0.07 -0.08 0.04 | 0.02 0.00 | 2.66 2.64", "O1 | 0.51 -0.40 1.40 | -0.08 0.25 0.22 | 0.14 0.00 | -0.90 -0.98", "O2 | -1.24 2.19 -1.52 | 0.02 -0.03 0.00 | 0.00 0.00 | -1.39 -1.40", "O3 | 1.17 1.72 0.21 | 0.06 0.00 -0.04 | 0.03 0.00 | -1.35 -1.36", "O4 | -1.62 2.21 1.14 | 0.01 -0.02 -0.01 | 0.00 0.00 | -1.40 -1.40", "O5 | -2.05 -0.45 0.94 | -0.10 0.02 -0.02 | 0.00 0.00 | -1.41 -1.40", "O6 | -1.51 -0.38 -1.70 | 0.03 -0.02 0.00 | 0.00 0.00 | -1.41 -1.41", "Hf1 | 2.50 -2.00 -0.43 | -0.14 0.06 0.07 | 0.02 0.00 | 2.74 2.74", "O7 | 3.11 -0.47 0.90 | -0.03 0.03 0.02 | 0.01 0.00 | -1.39 -1.39", "O8 | 1.22 -3.47 0.21 | 0.04 -0.12 -0.05 | 0.03 0.00 | -1.34 -1.34", "Hf2 | -1.04 -1.60 2.57 | 0.10 0.03 -0.15 | 0.01 0.00 | 2.78 2.76", "Hf3 | 2.04 1.12 2.08 | 0.01 0.03 0.01 | 0.02 0.00 | 2.76 2.76", "O9 | -2.04 -3.04 3.73 | 0.01 -0.01 -0.03 | 0.00 0.00 | -1.40 -1.41"]}, "curves_in_HSE06": {"columns": "x | Q in u½Å | the cell's energy in eV above its own minimum, of N_O–Zr_Hf(+2) | of N_O–Zr_Hf(+1). Brackets mark a point that the curve leaves out, as one charge's electrons are changing their state there or before it, and a dash one that wasn't obtained.", "points": ["-1.34 | -6.18 | 2.616 | 5.033", "-1.00 | -4.61 | 1.413 | 3.613", "-0.66 | -3.05 | 0.606 | 2.513", "-0.32 | -1.47 | 0.140 | 1.651", "0.00 | 0.00 | 0.000 | 1.020", "0.25 | 1.15 | 0.085 | 0.620", "0.50 | 2.30 | 0.344 | 0.301", "0.75 | 3.46 | 0.780 | 0.083", "1.00 | 4.61 | 1.398 | 0.000", "1.33 | 6.14 | (2.358) | 0.193", "1.57 | 7.24 | – | 0.649", "1.80 | 8.28 | – | 1.459", "2.00 | 9.23 | – | 2.672"]}, "host_crystal": {"primitive_cell_Å": ["5.1136 0.0000 -0.0068", "0.0000 5.1816 0.0000", "-0.8647 0.0000 5.2237"], "supercell_matrix": [[-1, 2, -1], [1, 2, 1], [2, -1, -1]], "nearest_image_Å": 12.4, "means_over_directions_in_r²SCAN": {"optical_permittivity": 4.55, "static_permittivity": 17.6, "mean_longitudinal_optical_phonon_meV": 83}, "masses_of_one_band_and_valley_in_HSE06": {"electron": {"density_of_states": 1.6, "harmonic_mean": 1.3}, "hole": {"density_of_states": 3.1, "harmonic_mean": 2.7}}}, "notes_on_the_results": {"notes_with_values_in_HSE06_unless_they_name_another_method": ["This N_O–Zr_Hf(+1) lies 0.24 eV above the lowest that was found at that charge, and so is metastable. The level between the two charges' lowest states is at 1.81 eV from the valence band's edge.", "In N_O–Zr_Hf(+1), N has left its site.", "N_O–Zr_Hf(+1) is never the lowest charge (a negative U), by at least 0.07 eV: +2 and -1 are equal at 1.74 eV from the valence band's edge, though their lowest states and its own aren't all on one kind of site.", "In DD-r²SCAN the bound on the electron's barrier holds only on this straight line. Two parabolas with the mean relaxation energy would cross at under half that height, so a bent path may be far lower."]}, "run_times": ["HSE06 relaxation and search for lower electronic states in our DFT code, 4 runs (144 atoms): 33 to 54 s each on one H100.", "HSE06 in our DFT code: both charges' relaxations, the points of both curves, and the searches for lower electronic states (144 atoms): 242 s on one H100.", "HSE06 relaxation of the perfect supercell, and band edges in the primitive cell, in our DFT code (144 atoms): 19 s on one H200.", "HSE06 electron–phonon couplings with the band edges in our DFT code (144 atoms): 158 s on one H100.", "DD-r²SCAN in our DFT code: both charges' relaxations, the points of both curves, and the searches for lower electronic states (144 atoms): 315 s on one H100.", "DD-r²SCAN relaxation of the perfect supercell, and band edges in the primitive cell, in our DFT code (144 atoms): 17 s on one H200.", "HISS in our DFT code: both charges' relaxations, the points of both curves, and the searches for lower electronic states (144 atoms): 318 s on one H100.", "HISS relaxation of the perfect supercell, and band edges in the primitive cell, in our DFT code (144 atoms): 49 s on one H200.", "r²SCAN in our DFT code: both charges' relaxations, the points of both curves, and the searches for lower electronic states (144 atoms): 1,259 s on 32 vCPUs (AMD EPYC 9755).", "r²SCAN relaxation of the perfect supercell, and band edges in the primitive cell, in our DFT code (144 atoms): 20 s on 32 vCPUs (AMD EPYC)."]}